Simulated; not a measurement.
{"formula": "Cs3ZnF6", "space_group": "C2/m", "property": "Bader charges", "method": {"name": "r²SCAN, with Bader's analysis of the density", "program": "our DFT code", "known_error": "In our tests on over 100 crystals, our DFT code's and VASP's mean charges of an element differed by 0.01 e in the median, and by about 0.3 e at most, in perchlorates, where our DFT code's match a calculation with all the electrons."}, "notes": ["A Bader charge is not an oxidation state: in a salt it's usually smaller, and in an alloy it also counts how the atoms share the space.", "Our own script averages the atoms' charges, and gives any maximum of the density on a bond between two like atoms of a non-metal or metalloid to those atoms.", "Electrons between the atoms, as in an electride, count as an atom's unless the density has a maximum there.", "The remaining notes are on the crystal's structure and ground state.", "Without a U, r²SCAN can turn an insulating oxide or halide with moments into a metal.", "r²SCAN can give a metal moments that are too large, or that the real one lacks, and can choose the wrong order."], "caution": "The crystal's structure or ground state is in some doubt; see the notes after the results.", "structure": {"cell": {"a": 11.427, "b": 6.547, "c": 6.731, "beta": 124.96}, "sites": [["Cs", "2a", 0, 0, 0], ["Cs", "4i", 0.2457, 0, 0.743], ["Zn", "2d", 0, 0.5, 0.5], ["F", "4i", 0.2954, 0, 0.25], ["F", "8j", 0.0258, 0.2896, 0.3235]], "relaxed_in": "r²SCAN", "starting_structure": "a calculated one from the Open Quantum Materials Database"}, "values": {"mean_charges_e": {"Cs": 0.93, "Zn": 1.69, "F": -0.75}, "mean_basin_volumes_Å3": {"Cs": 34.4, "Zn": 7.4, "F": 15.9}}, "ground_state": {"method": "r²SCAN", "program": "our DFT code", "energy_above_hull_meV_per_atom": 6, "magnetic_order": "ferromagnetic", "kind_of_order_is_decided_in_this_method": false}, "notes_on_the_results": {"notes": ["The remaining notes are on the crystal's structure and ground state.", "The crystal's relaxation began in space group P-1 with 10 atoms in the primitive cell, and ended within 0.03 Å of the higher symmetry of space group C2/m.", "The magnetic order is undecided, since the lowest states are too close to rank with confidence."]}, "run_times": {"this_property": ["Our DFT code, r²SCAN single point with Bader charges (10 atoms, 8×8×8 k-mesh, spin-polarised): 29 s on 16 vCPUs (AMD EPYC)."]}}